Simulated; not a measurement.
{"series": "recombinative desorption, as the crystal changes (reaction: I* + H* → HI(g); face: (111)-2×2 with adatoms; cover of the other sites: none; site: an adatom and the nearest rest atom)", "what_changes": "the crystal", "about": "These values are gathered from the members' own records, and the series may have further members that aren't given here. A pair of members is compared in the methods that have both. The methods disagree on it if two put it in opposite orders, each by more than any stated margin, and it's otherwise too close to tell if one is within that margin. Signs are counted likewise. A percentage is null where the mean size is within the margin. Agreement between methods doesn't show that they're right.", "quantities": [{"quantity": "the largest rise on the whole way from the reactants to the products, any desorption included, in eV", "methods_and_checks": ["Plane-wave PAW DFT on slabs in the DFT code, with no zero-point terms. A learned potential proposed the structures, r²SCAN+rVV10 converged them, and any other method is a single point on those. This sort of step missed our check against measurements. Against 6 measured barriers to the desorption of H₂ from Si, Ge and diamond, and of HCl and HBr from Ge, with zero-point terms added and the lowest of our mechanisms for each, r²SCAN+rVV10 was off by 0.33 eV on average (15% of their mean size), and too high in 4. On the same structures the error was 0.34 eV (15%) in HSE06-D3(BJ), 0.43 eV (19%) in rev-vdW-DF2, 0.49 eV (21%) in RPBE. Of 8 differences over 0.3 eV between those cases, r²SCAN+rVV10 had the right sign in 8, and was off by 0.63 eV (39%) on average. Most of the references rest on desorption peaks with an assumed prefactor, and are uncertain by about 15%. The largest misses, on diamond, are each for one mechanism. RPBE has no dispersion term, so can put a state that dispersion binds, as it does a large adsorbed molecule, far too high. The methods' agreement is therefore also counted without it."], "members": [{"member": "Ge, at an adatom and the nearest rest atom (Ge–I and Ge–H)", "note": "No saddle was found.", "r²SCAN+rVV10": 1.75, "HSE06-D3(BJ)": 1.86, "rev-vdW-DF2": 1.42, "RPBE": 1.24}, {"member": "Si, at an adatom and the nearest rest atom (Si–I and Si–H)", "note": "No saddle was found.", "r²SCAN+rVV10": 2.73, "HSE06-D3(BJ)": 2.86, "rev-vdW-DF2": 2.47, "RPBE": 2.26}], "agreement": {"margin": 0.03, "all methods but RPBE": {"on_each_member's_sign": {"agree": 2, "disagree": 0}, "on_each_pair's_order": {"agree": 1, "disagree": 0}}, "all methods": {"on_each_member's_sign": {"agree": 2, "disagree": 0}, "on_each_pair's_order": {"agree": 1, "disagree": 0}}, "HSE06-D3(BJ) against r²SCAN+rVV10": {"on_each_member's_sign": {"agree": 2, "disagree": 0}, "on_each_pair's_order": {"agree": 1, "disagree": 0}, "mean_difference": 0.12, "mean_absolute_difference_as_percent_of_the_mean_size": 5.4, "mean_absolute_difference_in_changes_between_members_as_percent_of_their_mean_size": 2.0}, "rev-vdW-DF2 against r²SCAN+rVV10": {"on_each_member's_sign": {"agree": 2, "disagree": 0}, "on_each_pair's_order": {"agree": 1, "disagree": 0}, "mean_difference": -0.295, "mean_absolute_difference_as_percent_of_the_mean_size": 13.2, "mean_absolute_difference_in_changes_between_members_as_percent_of_their_mean_size": 7.1}, "RPBE against r²SCAN+rVV10": {"on_each_member's_sign": {"agree": 2, "disagree": 0}, "on_each_pair's_order": {"agree": 1, "disagree": 0}, "mean_difference": -0.49, "mean_absolute_difference_as_percent_of_the_mean_size": 21.9, "mean_absolute_difference_in_changes_between_members_as_percent_of_their_mean_size": 4.1}}}, {"quantity": "the reaction energy, in eV", "methods_and_checks": ["Plane-wave PAW DFT on slabs in the DFT code, with no zero-point terms. A learned potential proposed the structures, r²SCAN+rVV10 converged them, and any other method is a single point on those. This sort of step missed our check against measurements. Against 6 measured barriers to the desorption of H₂ from Si, Ge and diamond, and of HCl and HBr from Ge, with zero-point terms added and the lowest of our mechanisms for each, r²SCAN+rVV10 was off by 0.33 eV on average (15% of their mean size), and too high in 4. On the same structures the error was 0.34 eV (15%) in HSE06-D3(BJ), 0.43 eV (19%) in rev-vdW-DF2, 0.49 eV (21%) in RPBE. Of 8 differences over 0.3 eV between those cases, r²SCAN+rVV10 had the right sign in 8, and was off by 0.63 eV (39%) on average. Most of the references rest on desorption peaks with an assumed prefactor, and are uncertain by about 15%. The largest misses, on diamond, are each for one mechanism. RPBE has no dispersion term, so can put a state that dispersion binds, as it does a large adsorbed molecule, far too high. The methods' agreement is therefore also counted without it."], "members": [{"member": "Ge, at an adatom and the nearest rest atom (Ge–I and Ge–H)", "r²SCAN+rVV10": 1.75, "HSE06-D3(BJ)": 1.86, "rev-vdW-DF2": 1.42, "RPBE": 1.24}, {"member": "Si, at an adatom and the nearest rest atom (Si–I and Si–H)", "r²SCAN+rVV10": 2.73, "HSE06-D3(BJ)": 2.86, "rev-vdW-DF2": 2.47, "RPBE": 2.26}], "agreement": {"margin": 0.03, "all methods but RPBE": {"on_each_member's_sign": {"agree": 2, "disagree": 0}, "on_each_pair's_order": {"agree": 1, "disagree": 0}}, "all methods": {"on_each_member's_sign": {"agree": 2, "disagree": 0}, "on_each_pair's_order": {"agree": 1, "disagree": 0}}, "HSE06-D3(BJ) against r²SCAN+rVV10": {"on_each_member's_sign": {"agree": 2, "disagree": 0}, "on_each_pair's_order": {"agree": 1, "disagree": 0}, "mean_difference": 0.12, "mean_absolute_difference_as_percent_of_the_mean_size": 5.4, "mean_absolute_difference_in_changes_between_members_as_percent_of_their_mean_size": 2.0}, "rev-vdW-DF2 against r²SCAN+rVV10": {"on_each_member's_sign": {"agree": 2, "disagree": 0}, "on_each_pair's_order": {"agree": 1, "disagree": 0}, "mean_difference": -0.295, "mean_absolute_difference_as_percent_of_the_mean_size": 13.2, "mean_absolute_difference_in_changes_between_members_as_percent_of_their_mean_size": 7.1}, "RPBE against r²SCAN+rVV10": {"on_each_member's_sign": {"agree": 2, "disagree": 0}, "on_each_pair's_order": {"agree": 1, "disagree": 0}, "mean_difference": -0.49, "mean_absolute_difference_as_percent_of_the_mean_size": 21.9, "mean_absolute_difference_in_changes_between_members_as_percent_of_their_mean_size": 4.1}}}]}